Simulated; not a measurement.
{"formula": "CaCO3", "space_group": "R-3c", "property": "band gap", "method": {"name": "HSE06, without phonons or spin–orbit coupling, but for the values that name the coupling", "program": "dft"}, "notes": ["HSE06's band edges were sought on its k-mesh, at points where the ground state's bands lie at or near their edges, and where its own levels pointed to a narrower gap. So a place that symmetry doesn't fix is usually taken from those bands, and is only rough.", "Coordinates of k are in the reciprocal axes of the conventional cell."], "values": {"band_gap_eV": 7.13, "gap_type": "indirect", "valence_top_at": "zone-boundary point k = (0, 0.5, 1)", "conduction_bottom_at": "near k = (0, 0, 1.07)", "least_direct_gap_eV": 7.32, "least_direct_gap_at": "zone-boundary point k = (0, 0.5, 1)", "band_gap_with_spin_orbit_eV": 7.13}, "structure": {"cell": {"a": 5.003, "c": 16.97}, "sites": [["Ca", "6b", 0, 0, 0], ["C", "6a", 0, 0, 0.25], ["O", "18e", 0.2571, 0, 0.25]], "relaxed_in": "r²SCAN", "starting_structure": "a measured one from the Crystallography Open Database"}, "ground_state": {"method": "r²SCAN", "program": "dft", "energy_above_hull_meV_per_atom": 0, "band_gap_eV": 5.8, "magnetic_order": "none"}, "notes_on_the_results": {"notes": ["Spin–orbit coupling doesn't change the gap in r²SCAN on this structure, and so is taken not to change HSE06's."], "on_the_method": {"known_error": "In our tests on 19 crystals other than halides to which it gave over 6 eV, HSE06 missed the measured gap, mostly an edge of absorption, by 0.65 eV on average, and was usually too narrow."}}, "run_times": {"this_property": ["HSE06 single point with band energies (10 atoms, 50 k-points, bands at 4 k-points): 9 s on 16 vCPUs (AMD EPYC).", "r²SCAN+SOC single point with band energies (10 atoms, 108 k-points, with a search for the band edges): 16 s on 16 vCPUs (AMD EPYC).", "Together these used 6.7 vCPU-minutes.", "Of these, the runs added for a study of the band edges with spin–orbit coupling used 4.3 vCPU-minutes."]}}